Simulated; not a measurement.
{"formula": "Tl3AgTe2Se6", "space_group": "C2/m", "property": "relaxed structure and formation energy", "method": {"name": "r²SCAN+rVV10", "program": "our DFT code"}, "notes": ["A learned potential took the relaxation's first steps, and DFT finished it. No distortion of lower symmetry was looked for, except any that an order of spins or orbitals brings, so the crystal may be unstable against one.", "In our tests the cohesive energies of 22 transition metals missed by 0.4 eV per atom on average, and a compound carries its elements' errors in proportion.", "Without spin–orbit coupling, which lowers free atoms of Tl, Pb, Bi and Po, the cohesive energy is too high.", "A label such as Tl1 counts that element's sites, in the structure's order.", "The formation energy is relative to hcp Tl, fcc Ag, trigonal Te and trigonal Se.", "Our list of phases has no other structure of this formula, so none was compared.", "r²SCAN+rVV10 puts Cu's and Ag's filled d levels too high, so such a compound's gap is typically 0.6 to 1.1 eV too narrow, and can close."], "caution": "Some of these results are doubtful; see the notes after them.", "values": {"formation_energy_eV_per_atom": -0.209, "energy_above_hull_meV_per_atom": 20, "cohesive_energy_eV_per_atom": 2.83, "band_gap_eV": 0.0, "states_at_fermi_level_per_eV_per_atom": 0.009, "unenhanced_sommerfeld_coefficient_mJ_per_K2_per_mol_of_atoms": 0.02, "density_g_per_cm3": 7.43, "volume_Å3_per_atom": 27.0, "magnetic_order": "none", "formation_energy_with_spin_orbit_eV_per_atom": -0.176, "band_gap_with_spin_orbit_eV": 0.0, "states_at_fermi_level_with_spin_orbit_per_eV_per_atom": 0.012, "dimensions_of_bonding": 3, "is_polar": false, "nearest_neighbours_Å": {"Te–Se": 2.79, "Ag–Se": 2.8, "Tl–Se": 3.15}, "neighbours": {"Tl1": "6 Se (4 at 3.17 and 2 at 3.22 Å) [TlSe₆ octahedron, angles 80 to 100°]", "Tl2": "6 Se (2 at 3.15, 2 at 3.18 and 2 at 3.21 Å) [TlSe₆ octahedron, angles 79 to 104°]", "Ag": "6 Se (2 at 2.80 and 4 at 2.90 Å) [AgSe₆ octahedron, angles 86 to 94°]", "Te": "6 Se (2 at 2.79, 2 at 2.85 and 2 at 2.87 Å) [TeSe₆ octahedron, angles 86 to 94°]", "Se1": "2 Te at 2.79 Å, 1 Ag at 2.80 Å and 3 Tl (2 at 3.21 and 1 at 3.22 Å)", "Se2": "2 Te at 2.85 and 2.87 Å, 1 Ag at 2.90 Å and 3 Tl (1 at 3.15, 1 at 3.17 and 1 at 3.18 Å)"}, "shortest_distances_of_other_pairs_Å": {"Tl–Tl": 3.95}, "lowest_mixture_of_other_formulas": [{"formula": "Tl2TeSe3", "space_group": "Pnma", "share_of_atoms": 0.75, "formation_energy_eV_per_atom": -0.279, "structure_is_by_analogy": true}, {"formula": "AgSe2", "space_group": "Pa-3", "share_of_atoms": 0.125, "formation_energy_eV_per_atom": -0.088, "structure_is_by_analogy": true}, {"formula": "Ag2Se", "space_group": "P2_12_12_1", "share_of_atoms": 0.062, "formation_energy_eV_per_atom": -0.125, "structure_is_from": "the Materials Project"}, {"formula": "Te2Se", "space_group": "C2", "share_of_atoms": 0.062, "formation_energy_eV_per_atom": -0.019, "structure_is_from": "our own calculations"}], "energy_above_that_mixture_meV_per_atom": 20}, "structure": {"cell": {"a": 7.183, "b": 12.266, "c": 7.697, "beta": 107.13}, "sites": [["Tl", "2a", 0, 0, 0], ["Tl", "4g", 0, 0.3388, 0], ["Ag", "2d", 0, 0.5, 0.5], ["Te", "4h", 0, 0.166, 0.5], ["Se", "4i", 0.2322, 0, 0.7009], ["Se", "8j", 0.2418, 0.3313, 0.7185]], "relaxed_in": "r²SCAN+rVV10", "before_relaxation": {"source": "a calculated one from the Alexandria database", "space_group": "C2/m", "cell": {"a": 7.286, "b": 12.508, "c": 7.793, "beta": 107.52}, "sites": [["Tl", "2a", 0, 0, 0], ["Tl", "4g", 0, 0.3362, 0], ["Ag", "2d", 0, 0.5, 0.5], ["Te", "4h", 0, 0.1657, 0.5], ["Se", "4i", 0.2319, 0, 0.7007], ["Se", "8j", 0.2399, 0.3313, 0.7129]]}}, "notes_on_the_results": {"notes": ["The values with spin–orbit coupling rest on a further run, with no atom moved. All the others leave it out. In our tests on six compounds, our DFT code and VASP differed by 0.01 eV per atom on average in the coupling's effect on the formation energy. The coupling's change in the states at the Fermi level is only rough, above all near a band's edge, since its tetrahedra aren't corrected for the bands' curvature. The states vary steeply with energy near the Fermi level, so their average can be far from the density at that level itself.", "The hull is built from a list of measured and predicted phases of these elements, in the same method. Most of those were relaxed by a learned potential and then loosely by DFT, which in a few left the potential's cell as it was. Where a further search of such a phase's structure and magnetic order ended lower and lowers the hull, that result counts.", "The states at the Fermi level are averaged over about 0.1 eV. The mesh of k-points doesn't resolve so few, so they and the Sommerfeld coefficient are only rough.", "Through its 6 Se, each Tl shares edges with 6 Tl, 2 Ag and 4 Te, and corners with 2 Ag and 4 Te. Through its 6 Se, Ag shares edges with 6 Tl and 6 Te, and corners with 6 Tl. Through its 6 Se, Te shares edges with 6 Tl, 3 Ag and 3 Te, and corners with 6 Tl.", "No lower state came from starting with parallel spins.", "Any gap is under 0.05 eV, as the valence and conduction bands touch or nearly do.", "With spin–orbit coupling it has no gap, as the valence and conduction bands overlap by at least 0.05 eV. Without it there is none, as they overlap by at least 0.02 eV. The two overlaps come from different k-points, so a change in them needn't all be the coupling's."], "on_the_method": {"known_error": "On compounds with a large volume per atom in our tests, it missed measured formation enthalpies by 0.06 eV per atom and volumes by 1.7% on average. Its competing phases and elements may have used any of our builds. Put on one zero, their energies agreed within 0.13 meV per atom in nine of ten, but about one magnetic run in fifty ended in another state."}}, "run_times": {"relaxation_and_ground_state": ["The learned potential PET-MAD, first guess at the structure, which DFT may not use (12 atoms): 8 s on 4 vCPUs (AMD EPYC).", "Our DFT code, r²SCAN+rVV10 single point (12 atoms, 30 k-points, spin-polarised): 34 s on 4 vCPUs (Intel Xeon).", "Our DFT code, r²SCAN+rVV10 single point, 3 runs (12 atoms, 96 k-points, light settings): from 10 s to 28 s (spin-polarised) on 16 vCPUs (Intel Xeon), summing to 51 s.", "Our DFT code, r²SCAN+rVV10 relaxation, 3 runs (12 atoms): from 22 s (63 k-points, 9 steps) to 42 s (135 k-points, 7 steps) on 16 vCPUs (Intel Xeon), summing to 89 s.", "Our DFT code, r²SCAN+rVV10 single point with band energies, 2 runs (12 atoms, 180 k-points): 21 s (bands at 20 k-points) and 28 s (bands at 209 k-points) on 16 vCPUs (Intel Xeon).", "Our DFT code, r²SCAN+rVV10 single point with density of states (12 atoms, 63 k-points, 504-point k-mesh for the density of states): 27 s on 16 vCPUs (Intel Xeon).", "Our DFT code, r²SCAN+rVV10+SOC single point with density of states (12 atoms, 63 k-points, 504-point k-mesh for the density of states): 5.9 min on 16 vCPUs (Intel Xeon).", "Our DFT code, r²SCAN+rVV10+SOC single point with band energies (12 atoms, 63 k-points, bands at 11 k-points): 42 s on 16 vCPUs (Intel Xeon).", "Together these used 2.8 vCPU-hours."]}}